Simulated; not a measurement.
{"formula": "Pa(PO4)F2", "space_group": "Pmmn", "property": "refractive index and optical absorption", "method": {"name": "r²SCAN+rVV10 by independent particles, moved to HSE06's gap, without excitons, local fields, phonons or spin–orbit coupling", "program": "dft", "known_error": "In our tests on 54 crystals with direct gaps over 1.2 eV, it missed the refractive index measured below the gap by 3% on average, while Abbe numbers were about a quarter too high, and absorption near the edge was often only half the measured."}, "notes": ["Local fields would lower the index and the absorption most for light polarised perpendicular to its layers. In our tests on four layered semiconductors, that index less the one within the layers was 0.2 to 0.6 too high, so a large birefringence may be half the real one, and a small one many times too small or of the wrong sign. If p, d or f levels of Pa form a band edge, spin–orbit coupling mixes them, which can brighten a weak or forbidden transition, though not one that parity forbids, and can shrink the spread between polarisations. r²SCAN+rVV10 misplaces the f levels of Pa, so the transitions from or to them are unreliable.", "The onsets share the error of HSE06's gap. In our three tests on gaps that end in an empty f level, HSE06 without spin–orbit coupling lay 0 to 1.1 eV above the measured optical gap.", "The remaining notes are on the crystal's structure and ground state.", "Few compounds of Pa have been made, so a missing competing phase is likelier than usual.", "Where empty 5f levels set the gap, that in r²SCAN+rVV10 can be far narrower than a hybrid functional's, and we haven't tested it against measurement.", "With spin–orbit coupling a gap in r²SCAN+rVV10 is usually too narrow, so it needn't be nearer the real one than the gap without."], "caution": "Some of these results are doubtful; see the notes after them.", "values": {"refractive_index_at_long_wavelengths": 1.61, "electronic_permittivity": 2.58, "refractive_index_at_589_nm": 1.63, "refractive_index_at_589_nm_by_polarisation": {"along a": 1.63, "along b": 1.63, "along c": 1.62}, "birefringence_at_long_wavelengths": 0.012, "birefringence_at_589_nm": 0.015, "abbe_number": 42, "onset_of_direct_absorption_at_1_per_μm_eV": 5.53, "onset_above_band_gap_eV": 0.32, "onset_of_direct_absorption_at_10_per_μm_eV": 5.63, "direct_absorption_at_589_nm_per_μm": 0, "efficiency_of_an_ideal_solar_cell_0.5_μm_thick_by_direct_absorption_percent": 0.0}, "structure": {"origin_choice": 2, "cell": {"a": 5.679, "b": 6.871, "c": 7.076}, "sites": [["Pa", "2a", 0.25, 0.25, 0.2501], ["P", "2b", 0.25, 0.75, 0.0894], ["O", "4e", 0.25, 0.5673, 0.2123], ["O", "4f", 0.529, 0.25, 0.0366], ["F", "4f", -0.0006, 0.25, 0.4572]], "relaxed_in": "r²SCAN+rVV10", "starting_structure": "a calculated one from the Alexandria database"}, "ground_state": {"method": "r²SCAN+rVV10", "program": "dft", "energy_above_hull_meV_per_atom": 0, "magnetic_order": "none"}, "notes_on_the_results": {"notes": ["Every transition is moved up by 1.63 eV, which makes the least direct gap 5.21 eV, as in HSE06. That is also its band gap.", "The transition across r²SCAN+rVV10's least direct gap, at Γ, is forbidden or nearly so: its Kane energy 2|p|²/m is under 0.01 eV. No transition at that point up to 3.0 eV higher has a mean Kane energy of 1 eV.", "Direct absorption that is under 1 per μm, but can still matter in a thick piece, begins at the least direct gap of 5.21 eV.", "Some polarisation reaches 1 per μm at 5.36 eV, and at 5.66 eV all of them do, a spread of 0.29 eV. By axis, it is first reached at 5.57 eV along a, 5.36 eV along b and 5.66 eV along c.", "Up to 12 eV, the mean ε₂, smoothed by 0.1 eV, has peaks of 2.1 at 5.8 eV, 1.6 at 8.8 eV and 1.9 at 10.1 eV.", "Spin–orbit coupling, which is left out, narrows the least direct gap by 0.10 eV, and may move the onsets by as much."]}, "run_times": {"this_property": ["HSE06 single point with band energies (16 atoms, 24 k-points, bands at 5 k-points): 60 s on 16 vCPUs (AMD EPYC).", "r²SCAN+rVV10 single point with independent-particle optics (16 atoms, 72 k-points, 36-point k-mesh for the optics, 136 bands, k·p interpolation between the k-points): 63 s on 4 vCPUs (Intel Xeon).", "r²SCAN+rVV10 single point with independent-particle optics (16 atoms, 72 k-points, 1 k-point for the optics, 55 empty bands): 39 s on 4 vCPUs (Intel Xeon).", "Together these used 23 vCPU-minutes."]}}